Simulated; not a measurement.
{"formula": "C30H22Br8Cd2N4O12", "space_group": "P-1", "property": "effective masses", "method": {"name": "r²SCAN+rVV10 without spin–orbit coupling or phonons, as the bare bands' conductivity masses, averaged over each edge's carriers at 300 K", "program": "The DFT code and BoltzTraP2 26.3.1"}, "notes": ["A carrier's mass is the harmonic mean over directions.", "The distance to the next band is the least at one k-point, among the states within 0.1 eV of the edge.", "Coordinates of k are in the reciprocal axes of the conventional cell.", "The remaining notes are on the crystal's structure and ground state.", "The gap in r²SCAN+rVV10 is typically 20 to 30% too narrow, by our tests."], "caution": "Some of these results are doubtful; see the notes after them.", "structure": {"cell": {"a": 9.302, "b": 8.705, "c": 13.464, "alpha": 71.21, "beta": 87.48, "gamma": 66.91}, "sites": [["N", "2i", 0.1212, 0.0473, 0.3037], ["N", "2i", 0.1155, 0.1235, 0.131], ["H", "2i", 0.0832, 0.8992, 0.7898], ["H", "2i", 0.125, 0.7246, 0.6491], ["H", "2i", 0.189, 0.4375, 0.0192], ["H", "2i", 0.1229, 0.442, 0.1287], ["H", "2i", 0.176, 0.4034, 0.8575], ["H", "2i", 0.2744, 0.6893, 0.4042], ["H", "2i", 0.3146, 0.5975, 0.5433], ["H", "2i", 0.3, 0.2096, 0.9215], ["H", "2i", 0.3565, 0.0169, 0.3368], ["H", "2i", 0.354, 0.1049, 0.121], ["H", "2i", 0.3892, 0.7523, 0.4702], ["Cd", "2i", 0.0143, 0.2094, 0.9617], ["C", "2i", 0.006, 0.537, 0.3905], ["C", "2i", -0.0079, 0.4275, 0.7276], ["C", "2i", 0.0346, 0.0943, 0.2127], ["C", "2i", 0.0634, 0.0208, 0.405], ["C", "2i", 0.0738, 0.8463, 0.5832], ["C", "2i", 0.1413, 0.8637, 0.488], ["C", "2i", 0.133, 0.3848, 0.5682], ["C", "2i", 0.1388, 0.4206, 0.4599], ["C", "2i", 0.2667, 0.0463, 0.2778], ["C", "2i", 0.2618, 0.0939, 0.1707], ["C", "2i", 0.2873, 0.718, 0.4757], ["C", "2i", 0.3112, 0.8769, 0.9582], ["C", "2i", 0.4097, 0.6815, 0.9795], ["C", "2i", 0.4487, 0.6119, 0.8977], ["C", "2i", 0.4635, 0.5679, 0.0823], ["O", "2i", 0.0218, 0.7124, 0.2178], ["O", "2i", 0.0093, 0.5396, 0.7601], ["O", "2i", 0.1621, 0.5055, 0.0677], ["O", "2i", 0.1638, 0.9197, 0.9664], ["O", "2i", 0.222, 0.3206, 0.928], ["O", "2i", 0.3785, 0.979, 0.9346], ["Br", "2i", 0.3259, 0.3179, 0.402], ["Br", "2i", 0.3143, 0.2359, 0.6633], ["Br", "2i", 0.3827, 0.7697, 0.7582], ["Br", "2i", 0.4152, 0.6659, 0.1913]], "relaxed_in": "r²SCAN+rVV10", "starting_structure": "a measured one from the Crystallography Open Database"}, "values": {"electron_mass_mₑ": 3.0, "electron_masses_by_direction_mₑ": {"at 15° from [10−1]": 2.0, "at 12° from [1−11]": 2.8, "at 7° from b": 7.3}, "electron_density_of_states_mass_mₑ": 3.3, "effective_density_of_conduction_states_at_300_K_per_cm3": 1.5e+20, "conduction_bottom_at": "Γ", "distance_to_the_next_conduction_band_eV": 0.04, "hole_mass_mₑ": 4.5, "hole_masses_by_direction_mₑ": {"at 15° from [1−1−1]": 2.6, "at 24° from [11−1]": 5.5, "at 20° from the normal to the bc plane": 9.8}, "hole_density_of_states_mass_mₑ": 4.9, "effective_density_of_valence_states_at_300_K_per_cm3": 2.7e+20, "valence_top_at": "zone-boundary point k = (0.5, 0, −0.5)", "distance_to_the_next_valence_band_eV": 0.0}, "ground_state": {"method": "r²SCAN+rVV10", "program": "dft", "energy_above_hull_meV_per_atom": 291, "magnetic_order": "none"}, "notes_on_the_results": {"notes": ["The valence band comes within 0.02 eV of its top at Γ too.", "The remaining notes are on the crystal's structure and ground state.", "The crystal's relaxation moved far from the starting structure.", "Its cell's b ends 7% shorter than in the measured structure from which it began, which is beyond the usual error."], "on_the_method": {"known_error": "We have no test on bands as narrow as its electrons' and holes', whose masses depend strongly on the functional, and whose real carriers often hop as small polarons."}}, "run_times": {"this_property": ["r²SCAN+rVV10 single point with band energies, 5 runs (78 atoms, 12 k-points): from 26 s (bands at 38 k-points) to 2.3 min (bands at 320 k-points) on 16 vCPUs (AMD EPYC), summing to 7.7 min.", "BoltzTraP2, band interpolation and Boltzmann transport (78 atoms, 13 bands, 557 irreducible k-points): 6 s on 4 vCPUs (AMD EPYC).", "Together these used 2.1 vCPU-hours."]}}